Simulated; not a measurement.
{"property": "hyperfine couplings of a paramagnetic defect, as ESR and ENDOR would see them", "host": "4H-SiC", "formula": "SiC", "defect": "a vacancy of C next to a vacancy of C", "symbol": "v_C–v_C", "charge": -1, "spin_S": "1/2", "lies_on": "the quasi-cubic site of C and the quasi-cubic site of C", "method": "Every coupling is calculated by DFT, and not measured, in the plane-wave PAW program VASP 6.6.1 (a patched build), with the tensors as in Szász, Hornos, Marsman and Gali (Phys. Rev. B 88, 075202). Each is under its method's name: the screened hybrid HSE06; DD-PBE0, an unscreened hybrid with a share of 1/ε∞ = 0.151 of exact exchange (with ε∞ from r²SCAN in our DFT code); the meta-GGA r²SCAN; or the GGA PBEsol. With less exact exchange a trapped carrier tends to spread further. The cell has 160 sites, on r²SCAN's lattice from our DFT code, with the Γ point alone, a cutoff of 400 eV and the PAW files C and Si_GW. The starting structure and the spin came from an earlier search over sites, shapes and spins, in r²SCAN and HSE06 in our DFT code. HSE06 relaxed it at that spin, aiming at forces under 0.05 eV/Å. Each method was then made self-consistent at that one structure and spin, from HSE06's orbitals. To show the one k-point's error, which is probably smaller in the hybrids, PBEsol was also run on a 2×2×2 Monkhorst–Pack mesh. The contact term includes VASP's perturbative term for the core's polarisation at C, which VASP finds with a GGA's potential in every method. It leaves out the frozen core's polarisation at Si. The calculation is scalar-relativistic, with no spin–orbit coupling, and so has no g shift and no orbital term. It has no vibrations either. Nuclear spins, moments and abundances are from EasySpin's table, after Stone (IAEA INDC(NDS)-0658 and 0650).", "lab_check": "For nuclei other than transition-metal guests' own, the method passed its check against 73 measured couplings of 45 centres: HSE06's median error in a coupling's size was 7%, with 65 within 30%. DD-PBE0's was 7%, r²SCAN's 10% and PBEsol's 19%. HSE06's median error in 16 measured quadrupole couplings' sizes was 8%, and 58 of 71 centres had the point group of their source's model. Signs weren't checked, and many of the measured values were read from abstracts or from others' tables. Another 8 measured centres have no finished calculation.", "known_error": "In tests in HSE06 on a few centres, the largest coupling of the atom with the most spin changed by up to 7% in a cell twice as large (5 centres, in SiC, AlN, Si₃N₄ and HfO₂), by up to 3% with a higher cutoff and finer grids (9 centres), and by under 1% when relaxed further (10). In the first two of those tests, weaker couplings changed by up to 11% and 6%. All of those were at the Γ point. For five more centres in smaller cells of InGaZnO₄, In₂O₃ and ZnO, three of them at a mean-value point, the higher cutoff and finer grids changed none by over 4%. In narrower gaps the spin reaches further, and the errors are larger: for Se⁺ in Si, in PBEsol, 512 sites on a mesh changed the nearest Si's coupling by about 20%, and a weaker one by over a factor of two. Each PAW file was tested on a few small radicals or free ions, against all-electron X2C in PySCF in the same functional, with the coupling's operator by our own code. Each isotope below has VASP's error in a for the worst test with s-like spin, and for the worst with pure p or d spin, whose a comes from polarisation alone, where there was such a test. Those errors are percentages of the all-electron HSE06 value, and a positive one lies on the side away from zero. With p or d spin, much of r²SCAN's and PBEsol's difference from HSE06 in a is this error in the core's treatment, so b and the atoms' spins compare the functionals more fairly. The field gradients weren't tested in that way. Quadrupole couplings of B, Zn, Ga, Ge and In may be somewhat off. Searching 61 defects again, with three times the random moves, found a lower state at 7 of their 183 stable charges (4%).", "definitions": "Couplings are for H = S·A·I, with the state's whole spin S, and include the sign of the isotope's magnetic moment. The isotropic part a is the contact term. The axial part b is half of the dipolar principal value of largest size, so an axial tensor has a + 2b along its axis and a − b across it. At g = 2, 28.0 MHz splits a line by 1 mT. Vzz is the electric field gradient's principal value of largest size, and η is |Vxx − Vyy|/|Vzz|. In the methods other than HSE06, b and Vzz are from the principal values whose axes lie nearest to HSE06's. An atom's spin is the net spin, in electrons, of all the space that is nearer to it than to any other atom, so a vacancy's is shared among its neighbours. The parts by angular momentum are those within its PAW sphere, which misses much of a diffuse orbital and can take in some of a neighbour's. Places are in Å from the defect's middle. They and the axes are in the Cartesian frame of the primitive cell below. A small v is a vacancy.", "structure_in_HSE06": {"in_words": "A 4-fold site of C is empty. A 4-fold site of C is empty. The two empty sites are 3.08 Å apart. Of the host's other atoms, these have drawn together: Si–Si from 3.08 to 2.33 Å, Si–Si from 3.08 to 2.44 Å and Si–Si from 3.08 to 2.45 Å.", "atoms_as_element_x_y_z_spin": ["Si 0.76 -0.60 0.41 0.02", "Si -1.54 1.72 0.50 0.07", "Si -1.52 0.11 -1.83 0.11", "Si 1.43 1.72 0.72 0.02", "Si 1.44 -0.09 -1.88 0.02", "Si 3.04 -0.98 0.70 0.00", "Si -3.13 -0.88 0.64 0.37"]}, "spin_on_all_atoms_by_element": {"HSE06": {"C": 0.25, "Si": 0.75}, "DD-PBE0": {"C": 0.26, "Si": 0.74}, "r²SCAN": {"C": 0.25, "Si": 0.75}, "PBEsol": {"C": 0.28, "Si": 0.72}, "PBEsol on the mesh": {"C": 0.28, "Si": 0.71}}, "isotopes": {"²⁹Si": {"I": "1/2", "γ/2π_MHz/T": -8.465, "natural_abundance_percent": 4.6832, "tests_on_radicals": {"with s-like spin": {"all_electron_a_in_HSE06_MHz": -416, "VASP's_error_percent": {"HSE06": 1, "r²SCAN": -5, "PBEsol": 2}}, "with pure p spin": {"all_electron_a_in_HSE06_MHz": -145, "VASP's_error_percent": {"HSE06": 3, "r²SCAN": -15, "PBEsol": 8}}, "VASP's_error_in_b_in_HSE06_percent": -1}}, "¹³C": {"I": "1/2", "γ/2π_MHz/T": 10.708, "natural_abundance_percent": 1.07, "tests_on_radicals": {"with s-like spin": {"all_electron_a_in_HSE06_MHz": 288, "VASP's_error_percent": {"HSE06": 1, "r²SCAN": 9, "PBEsol": 5}}, "with pure p spin": {"all_electron_a_in_HSE06_MHz": 83.2, "VASP's_error_percent": {"HSE06": 5, "r²SCAN": 40, "PBEsol": 19}}, "VASP's_error_in_b_in_HSE06_percent": 3}}}, "about_the_shells": "No symmetry was imposed on the runs. The approximate point group has those of the crystal's operations that keep the nearby atoms within 0.07 Å (0.2 Å in a flexible network, if its bonds match), and the main spins and their couplings within 15%, in HSE06 or on a mesh if one was run. Spins and tensors are averaged over it, since the supercell and its k-point often have less symmetry than the defect. Where they split like nuclei by more than that, the group found is too low. A shell is the nuclei of one element that lie about as far from the defect's middle and whose principal values match within about 5% of the largest, by symmetry or by chance. Its values are their mean, and its place, neighbours and axis are those of one of them. Only the defect's own atoms, those with the most spin and the most strongly coupled are given, and none that lies nearly as close to the defect's image in the next cell. The values are for one frozen structure, whose spin can be gathered on fewer atoms than ESR finds. A real centre that hops or tunnels between like distortions shows their average, and one on another of the host's sites may differ.", "approximate_point_group": "C1", "shells": [{"nucleus": "²⁹Si", "count": 1, "role": "the one with the most spin in HSE06", "place_Å": "-3.13 -0.88 0.64", "neighbours": "3 C at 1.88 to 1.89 Å", "spin_on_each_atom": {"HSE06": 0.373, "DD-PBE0": 0.356, "r²SCAN": 0.375, "PBEsol": 0.305, "PBEsol on the mesh": 0.312}, "spin_in_its_sphere_in_HSE06": {"s": 0.047, "p": 0.138, "d": 0.001}, "isotropic_a_MHz": {"HSE06": -415, "DD-PBE0": -389, "r²SCAN": -446, "PBEsol": -332, "PBEsol on the mesh": -327}, "axial_b_MHz": {"HSE06": -45.8, "DD-PBE0": -43.7, "r²SCAN": -45.3, "PBEsol": -37.3, "PBEsol on the mesh": -38.7}, "principal_values_in_HSE06_MHz": [-507, -370, -369], "axis_of_b_in_HSE06": "0.81 0.49 -0.33"}, {"nucleus": "²⁹Si", "count": 1, "place_Å": "-1.52 0.11 -1.83", "from_the_nearest_atom_with_the_most_spin_Å": 3.12, "neighbours": "3 C at 1.87 to 1.93 Å", "spin_on_each_atom": {"HSE06": 0.11, "DD-PBE0": 0.106, "r²SCAN": 0.106, "PBEsol": 0.096, "PBEsol on the mesh": 0.095}, "spin_in_its_sphere_in_HSE06": {"s": 0.012, "p": 0.026, "d": 0.009}, "isotropic_a_MHz": {"HSE06": -107, "DD-PBE0": -103, "r²SCAN": -112, "PBEsol": -94.6, "PBEsol on the mesh": -88.4}, "axial_b_MHz": {"HSE06": -9.98, "DD-PBE0": -9.45, "r²SCAN": -10.1, "PBEsol": -7.91, "PBEsol on the mesh": -7.74}, "principal_values_in_HSE06_MHz": [-127, -98.9, -95.3], "axis_of_b_in_HSE06": "0.18 0.33 0.93"}, {"nucleus": "²⁹Si", "count": 1, "place_Å": "0.76 -0.60 0.41", "from_the_nearest_atom_with_the_most_spin_Å": 3.91, "neighbours": "2 C at 2.14 to 2.16 Å and 3 Si at 2.33 to 2.45 Å", "spin_on_each_atom": {"HSE06": 0.023, "DD-PBE0": 0.025, "r²SCAN": 0.026, "PBEsol": 0.032, "PBEsol on the mesh": 0.03}, "spin_in_its_sphere_in_HSE06": {"s": 0.007, "d": 0.002}, "isotropic_a_MHz": {"HSE06": -68.1, "DD-PBE0": -77.7, "r²SCAN": -77.1, "PBEsol": -104, "PBEsol on the mesh": -88.5}, "axial_b_MHz": {"HSE06": -1.14, "DD-PBE0": -1.08, "r²SCAN": -1.5, "PBEsol": -0.9, "PBEsol on the mesh": -0.87}, "principal_values_in_HSE06_MHz": [-70.4, -67.3, -66.7], "axis_of_b_in_HSE06": "0.93 -0.25 0.27"}, {"nucleus": "¹³C", "count": 1, "place_Å": "-0.01 0.92 -2.57", "from_the_nearest_atom_with_the_most_spin_Å": 4.83, "neighbours": "4 Si at 1.87 to 1.89 Å", "spin_on_each_atom": {"HSE06": 0.042, "DD-PBE0": 0.041, "r²SCAN": 0.042, "PBEsol": 0.04, "PBEsol on the mesh": 0.041}, "spin_in_its_sphere_in_HSE06": {"s": 0.004, "p": 0.019}, "isotropic_a_MHz": {"HSE06": 25.5, "DD-PBE0": 24.5, "r²SCAN": 28.6, "PBEsol": 22.3, "PBEsol on the mesh": 20.3}, "core's_part_of_a_in_HSE06_MHz": -3.35, "axial_b_MHz": {"HSE06": 3.69, "DD-PBE0": 3.66, "r²SCAN": 3.73, "PBEsol": 3.48, "PBEsol on the mesh": 3.56}, "principal_values_in_HSE06_MHz": [32.9, 21.9, 21.8], "axis_of_b_in_HSE06": "0.80 0.31 -0.52"}, {"nucleus": "²⁹Si", "count": 1, "place_Å": "-6.19 -0.90 0.63", "from_the_nearest_atom_with_the_most_spin_Å": 3.05, "neighbours": "4 C at 1.88 to 1.89 Å", "spin_on_each_atom": {"HSE06": 0.018, "DD-PBE0": 0.018, "r²SCAN": 0.018, "PBEsol": 0.018, "PBEsol on the mesh": 0.018}, "spin_in_its_sphere_in_HSE06": {"s": 0.003, "p": 0.006, "d": 0.003}, "isotropic_a_MHz": {"HSE06": -26.7, "DD-PBE0": -26.2, "r²SCAN": -27.6, "PBEsol": -24.9, "PBEsol on the mesh": -28.4}, "axial_b_MHz": {"HSE06": -2.32, "DD-PBE0": -2.27, "r²SCAN": -2.33, "PBEsol": -2.11, "PBEsol on the mesh": -2.16}, "principal_values_in_HSE06_MHz": [-31.3, -24.7, -24.0], "axis_of_b_in_HSE06": "0.63 0.68 -0.36"}, {"nucleus": "¹³C", "count": 1, "place_Å": "-0.01 2.69 -0.02", "from_the_nearest_atom_with_the_most_spin_Å": 4.79, "neighbours": "4 Si at 1.86 to 1.89 Å", "spin_on_each_atom": {"HSE06": 0.03, "DD-PBE0": 0.03, "r²SCAN": 0.03, "PBEsol": 0.029, "PBEsol on the mesh": 0.033}, "spin_in_its_sphere_in_HSE06": {"s": 0.003, "p": 0.013}, "isotropic_a_MHz": {"HSE06": 22.0, "DD-PBE0": 21.0, "r²SCAN": 23.6, "PBEsol": 19.0, "PBEsol on the mesh": 20.8}, "core's_part_of_a_in_HSE06_MHz": -2.16, "axial_b_MHz": {"HSE06": 2.65, "DD-PBE0": 2.59, "r²SCAN": 2.61, "PBEsol": 2.36, "PBEsol on the mesh": 2.9}, "principal_values_in_HSE06_MHz": [27.3, 19.4, 19.3], "axis_of_b_in_HSE06": "0.87 0.46 -0.18"}, {"nucleus": "¹³C", "count": 1, "place_Å": "-4.67 0.00 0.00", "from_the_nearest_atom_with_the_most_spin_Å": 1.88, "neighbours": "4 Si at 1.88 Å", "spin_on_each_atom": {"HSE06": 0.033, "DD-PBE0": 0.033, "r²SCAN": 0.032, "PBEsol": 0.032, "PBEsol on the mesh": 0.034}, "spin_in_its_sphere_in_HSE06": {"s": 0.003, "p": 0.013}, "isotropic_a_MHz": {"HSE06": 18.9, "DD-PBE0": 17.8, "r²SCAN": 21.2, "PBEsol": 14.8, "PBEsol on the mesh": 18.7}, "core's_part_of_a_in_HSE06_MHz": -2.33, "axial_b_MHz": {"HSE06": 3.06, "DD-PBE0": 3.02, "r²SCAN": 3.01, "PBEsol": 2.81, "PBEsol on the mesh": 3.03}, "principal_values_in_HSE06_MHz": [25.1, 16.0, 15.7], "axis_of_b_in_HSE06": "0.98 0.15 -0.11"}, {"nucleus": "¹³C", "count": 1, "place_Å": "-3.07 -0.89 2.52", "from_the_nearest_atom_with_the_most_spin_Å": 1.88, "neighbours": "4 Si at 1.88 to 1.90 Å", "spin_on_each_atom": {"HSE06": 0.039, "DD-PBE0": 0.039, "r²SCAN": 0.037, "PBEsol": 0.037, "PBEsol on the mesh": 0.037}, "spin_in_its_sphere_in_HSE06": {"s": 0.003, "p": 0.015}, "isotropic_a_MHz": {"HSE06": 18.0, "DD-PBE0": 16.7, "r²SCAN": 21.7, "PBEsol": 13.2, "PBEsol on the mesh": 13.9}, "core's_part_of_a_in_HSE06_MHz": -2.8, "axial_b_MHz": {"HSE06": 3.51, "DD-PBE0": 3.46, "r²SCAN": 3.56, "PBEsol": 3.22, "PBEsol on the mesh": 3.18}, "principal_values_in_HSE06_MHz": [25.0, 14.8, 14.1], "axis_of_b_in_HSE06": "-0.49 -0.38 0.79"}], "agreement_between_methods": {"about": "Each is against HSE06. The overlap is 1 − Σ|s − s′|/Σ(|s| + |s′|) over all atoms, and is 1 where their spins are the same. The counts and the mean are over the shells above that have a principal value of 5 MHz or more in HSE06, and the mean is of the changes' sizes, in the principal value whose axis lies nearest to that of HSE06's largest.", "DD-PBE0": {"overlap_of_the_atoms'_spins": 0.98, "shells_with_the_same_sign_of_a": "8 of 8", "same_strongest_shell": true, "mean_change_in_the_largest_principal_value_percent": 5}, "r²SCAN": {"overlap_of_the_atoms'_spins": 0.98, "shells_with_the_same_sign_of_a": "8 of 8", "same_strongest_shell": true, "mean_change_in_the_largest_principal_value_percent": 8}, "PBEsol": {"overlap_of_the_atoms'_spins": 0.91, "shells_with_the_same_sign_of_a": "8 of 8", "same_strongest_shell": true, "mean_change_in_the_largest_principal_value_percent": 19}}, "host_crystal": {"space_group": "P6_3mc", "primitive_cell_Å": ["3.0779 0.0000 0.0000", "-1.5390 2.6655 0.0000", "0.0000 0.0000 10.0772"], "supercell_matrix": [[0, 4, 0], [2, -1, -1], [-5, -2, 0]], "nearest_image_Å": 12.3}, "run_times": ["a rough start in PBEsol or PBEsol+U, an HSE06 relaxation, and the couplings in HSE06 and then in the three other methods, and in PBEsol on a mesh, in VASP (158 atoms): 2,688 s on 16 vCPUs (AMD EPYC)."]}